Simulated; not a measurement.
{"formula": "La3Te2S", "space_group": "C2/m", "property": "electric field gradients and quadrupole couplings", "method": {"name": "r²SCAN+rVV10", "program": "dft", "known_error": "In our tests on 74 crystals, 83 quadrupole couplings of various elements lay typically 10% from the measured ones, and within 25% four times in five, though small ones can be far off."}, "notes": ["The gradients are for atoms at rest. Vzz is the tensor's principal value of largest size. A coupling is the size of eQVzz/h, for the isotope's tabulated quadrupole moment Q (Stone, IAEA, INDC(NDS)-0833, 2021). A site's number counts its element's sites in the structure's order.", "Spin–orbit coupling is left out, which can move the gradients at and beside Te. In our tests it moved some heavy elements' by next to nothing, and Bi's in Bi₂Se₃ by over half.", "At Te1, Te2, Te3 and S, a coarser mesh of k-points may change the gradient by up to a quarter, or by 0.04 × 10²¹ V/m² where it is small."], "caution": "Some of these results are doubtful; see the notes after them.", "values": {"sites": {"La1": {"Vzz_1e21_V_per_m2": -1.74, "asymmetry": 0.34, "Vzz_axis": "towards a neighbouring Te", "isotope": "139La", "quadrupole_coupling_size_MHz": 8.68, "highest_NQR_line_MHz": 1.84}, "La2": {"Vzz_1e21_V_per_m2": -1.24, "asymmetry": 0.65, "Vzz_axis": "towards a neighbouring Te", "isotope": "139La", "quadrupole_coupling_size_MHz": 6.17, "highest_NQR_line_MHz": 1.26}, "Te1": {"Vzz_1e21_V_per_m2": -5.44, "asymmetry": 0.24}, "Te2": {"Vzz_1e21_V_per_m2": -1.52, "asymmetry": 0.41}, "Te3": {"Vzz_1e21_V_per_m2": 2.69, "asymmetry": 0.91}, "S": {"Vzz_1e21_V_per_m2": 0.14, "asymmetry": 0.62, "isotope": "33S", "quadrupole_coupling_size_MHz": 0.231, "highest_NQR_line_MHz": 0.123}}}, "structure": {"cell": {"a": 7.638, "b": 13.223, "c": 7.753, "beta": 109.18}, "sites": [["La", "4i", 0.2178, 0, 0.7161], ["La", "8j", 0.2485, 0.1766, 0.2783], ["Te", "2a", 0, 0, 0], ["Te", "2d", 0, 0.5, 0.5], ["Te", "4g", 0, 0.3408, 0], ["S", "4h", 0, 0.1682, 0.5]], "relaxed_in": "r²SCAN+rVV10", "starting_structure": "a calculated one from the Alexandria database"}, "ground_state": {"method": "r²SCAN+rVV10", "program": "dft", "energy_above_hull_meV_per_atom": 24, "magnetic_order": "none"}, "notes_on_the_results": {"notes": ["Where the asymmetry is near 1, Vzz's sign and axis say little."]}, "run_times": {"this_property": ["r²SCAN+rVV10 single point with electric field gradients, 2 runs (12 atoms): 19 s (256 k-points) and 62 s (525 k-points) on 16 vCPUs."]}}